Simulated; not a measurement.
{"formula": "CaPt4Ga2Al", "space_group": "R-3m", "property": "plasma frequency and Fermi velocity", "method": {"name": "r²SCAN", "program": "The DFT code and BoltzTraP2 26.3.1", "known_error": "In our tests on 28 metals, its plasma frequencies missed the measured ones by 13% in the median and were mostly too high, most of all in the magnets Fe and FeSn, at 1.7 and 2.6 times the measured."}, "notes": ["BoltzTraP2 interpolated the bands from 438 irreducible k-points. The sums over the Fermi surface are at 300 K, without spin–orbit coupling. The plasma frequency is Drude's, unscreened. All electrons are taken to have one mean free path λ, which isn't calculated. Correlations that make electrons heavier are left out."], "structure": {"cell": {"a": 4.283, "c": 25.977}, "sites": [["Ca", "3a", 0, 0, 0], ["Pt", "6c", 0, 0, 0.1364], ["Pt", "6c", 0, 0, 0.4067], ["Ga", "6c", 0, 0, 0.2489], ["Al", "3b", 0, 0, 0.5]], "relaxed_in": "r²SCAN", "starting_structure": "a calculated one from the Alexandria database"}, "values": {"plasma_frequency_eV": 5.69, "rms_fermi_velocity_1e5_m_per_s": 7.72, "resistivity_times_mean_free_path_1e-16_ohm_m2": 12.7, "lowest_plasma_frequency_eV": 4.4, "highest_plasma_frequency_eV": 6.24, "resistivity_times_mean_free_path_along_best_axis_1e-16_ohm_m2": 10.8, "resistivity_times_mean_free_path_along_worst_axis_1e-16_ohm_m2": 20.0}, "ground_state": {"method": "r²SCAN", "program": "dft", "energy_above_hull_meV_per_atom": 102, "magnetic_order": "none"}, "notes_on_the_results": {"notes": ["The plasma frequency is 6.24 eV in the ab plane and 4.40 along c, with a root mean square of 5.69. On their own k-mesh, these sums have 0.36 states per eV and atom at the Fermi level.", "The resistivity times λ is 10.8 × 10⁻¹⁶ Ω m² in the ab plane and 20.0 along c, with a harmonic mean of 12.7."]}, "run_times": {"this_property": ["r²SCAN single point with band energies (8 atoms, 392 k-points, bands at 66 k-points): 18 s on 4 vCPUs (Intel Xeon).", "r²SCAN single point with band energies, 4 runs (8 atoms, 392 k-points): from 7 s (bands at 438 k-points) to 16 s (bands at 320 k-points) on 16 vCPUs, summing to 42 s.", "BoltzTraP2, band interpolation and Boltzmann transport, 3 runs (8 atoms, 4 bands): from 10 s (66 irreducible k-points) to 12 s (438 irreducible k-points) on 4 vCPUs (AMD EPYC), summing to 32 s.", "Together these used 15 vCPU-minutes."]}}